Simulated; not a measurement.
{"formula": "Ba6Bi3Sb", "space_group": "P2_1/c", "property": "relaxed structure and formation energy", "method": {"name": "r²SCAN+rVV10", "program": "dft"}, "notes": ["The values with spin–orbit coupling rest on a further run, with no atom moved. All the others leave it out.", "The hull is built from a list of measured and predicted phases of these elements, in the same method. Most of those were relaxed by a learned potential and then loosely by DFT, which in a few left the potential's cell as it was.", "Without spin–orbit coupling, which lowers free atoms of Tl, Pb, Bi and Po, the cohesive energy is too high.", "A label such as Ba1 counts that element's sites, in the structure's order.", "The formation energy is relative to bcc Ba, rhombohedral Bi and rhombohedral Sb.", "Our list of phases has no other structure of this formula, so none was compared.", "Its two gaps alone don't show whether spin–orbit coupling has inverted the bands.", "Without spin–orbit coupling, the gap in r²SCAN+rVV10 of a compound of Pb, Bi or Po can be far wider than the real one, as it is in PbTe and Bi₂Te₃.", "With spin–orbit coupling a gap in r²SCAN+rVV10 is usually too narrow, unless the bands are inverted, so it needn't be nearer the real one than the gap without."], "values": {"formation_energy_eV_per_atom": -1.118, "energy_above_hull_meV_per_atom": 89, "cohesive_energy_eV_per_atom": 3.5, "band_gap_eV": 0.87, "gap_is_direct": true, "least_direct_gap_eV": 0.87, "density_g_per_cm3": 5.32, "volume_Å3_per_atom": 49.13, "magnetic_order": "none", "formation_energy_with_spin_orbit_eV_per_atom": -1.113, "band_gap_with_spin_orbit_eV": 0.61, "least_direct_gap_with_spin_orbit_eV": 0.61, "dimensions_of_bonding": 3, "is_polar": false, "nearest_neighbours_Å": {"Ba–Sb": 3.36, "Ba–Bi": 3.4}, "neighbours": {"Ba1": "1 Sb at 3.36 Å, 4 Bi at 3.47 to 4.41 Å and 1 Ba at 4.28 Å", "Ba2": "4 Bi (3 at 3.40 to 3.95 and 1 at 4.45 Å), 1 Sb at 3.43 Å and 2 Ba at 4.28 and 4.46 Å", "Ba3": "1 Sb at 3.40 Å and 3 Bi (1 at 3.44, 1 at 3.50 and 1 at 3.57 Å)", "Bi1": "6 Ba (2 at 3.40, 2 at 3.44 and 2 at 3.47 Å) [octahedron, angles 81 to 99°]", "Bi2": "8 Ba at 3.50 to 4.45 Å", "Sb": "6 Ba (2 at 3.36, 2 at 3.40 and 2 at 3.43 Å) [octahedron, angles 82 to 98°]"}, "lowest_mixture_of_other_formulas": [{"formula": "Ba3Bi2", "space_group": "I-42d", "share_of_atoms": 0.75, "formation_energy_eV_per_atom": -1.177, "structure_is_by_analogy": true}, {"formula": "Ba3Sb2", "space_group": "Pnma", "share_of_atoms": 0.25, "formation_energy_eV_per_atom": -1.299, "structure_is_from": "our own calculations"}], "energy_above_that_mixture_meV_per_atom": 89}, "structure": {"cell": {"a": 8.68, "b": 9.332, "c": 14.899, "beta": 125.49}, "sites": [["Ba", "4e", 0.1108, 0.1832, 0.4275], ["Ba", "4e", 0.2457, 0.6869, 0.4255], ["Ba", "4e", 0.4102, 0.0845, 0.2517], ["Bi", "2a", 0, 0, 0], ["Bi", "4e", 0.2209, 0.0826, 0.7493], ["Sb", "2d", 0.5, 0, 0.5]], "relaxed_in": "r²SCAN+rVV10", "before_relaxation": {"source": "a calculated one from the Alexandria database", "space_group": "P2_1/c", "cell": {"a": 8.731, "b": 9.399, "c": 14.996, "beta": 124.13}, "sites": [["Ba", "4e", 0.1148, 0.1791, 0.435], ["Ba", "4e", 0.234, 0.6913, 0.4167], ["Ba", "4e", 0.4058, 0.0812, 0.2512], ["Bi", "2a", 0, 0, 0], ["Bi", "4e", 0.2129, 0.0825, 0.742], ["Sb", "2d", 0.5, 0, 0.5]]}}, "notes_on_the_results": {"notes": ["DFT reaches this structure both by itself and after a learned potential has taken the relaxation's first steps. No distortion of lower symmetry was looked for, except any that an order of spins or orbitals brings, so the crystal may be unstable against one.", "No moments survive from a start with parallel spins.", "The band gap is direct, at Γ."], "on_the_method": {"known_error": "On compounds with a large volume per atom in our tests, it missed measured formation enthalpies by 0.06 eV per atom and volumes by 1.7% on average. Its competing phases and elements may have used any of our builds. Put on one zero, their energies agreed within 0.13 meV per atom in nine of ten, but about one magnetic run in fifty ended in another state."}}, "run_times": {"relaxation_and_ground_state": ["The learned potential PET-MAD, first guess at the structure, which DFT may not use (20 atoms): 19 s on 4 vCPUs (AMD EPYC).", "r²SCAN+rVV10 single point, 3 runs (20 atoms): from 10 s (18 k-points) to 17 s (12 k-points, spin-polarised) on 16 vCPUs (AMD EPYC), summing to 44 s.", "r²SCAN+rVV10 relaxation, 3 runs (20 atoms): from 13 s (12 k-points, 4 steps) to 32 s (24 k-points, 7 steps) on 16 vCPUs (AMD EPYC), summing to 67 s.", "r²SCAN+rVV10 single point with band energies, 2 runs (20 atoms, 24 k-points): 16 s (bands at 10 k-points) and 40 s (bands at 69 k-points) on 16 vCPUs (AMD EPYC).", "r²SCAN+rVV10+SOC single point with band energies, 2 runs (20 atoms, 18 k-points): 41 s (bands at 11 k-points) and 58 s (with a search for the band edges over many further k-points) on 16 vCPUs (AMD EPYC).", "Together these used 72 vCPU-minutes."]}}